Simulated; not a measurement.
{"formula": "Rh4IrPt7", "space_group": "P-3m1", "property": "electric field gradients and quadrupole couplings", "method": {"name": "r²SCAN", "program": "dft", "known_error": "In our tests on 74 crystals, 83 quadrupole couplings of various elements lay typically 10% from the measured ones, and within 25% four times in five, though small ones can be far off."}, "notes": ["Spin–orbit coupling is left out, which can move the gradients at and beside Ir and Pt. In our tests it moved some heavy elements' by next to nothing, and Bi's in Bi₂Se₃ by over half."], "caution": "Some of these results are doubtful; see the notes after them.", "structure": {"cell": {"a": 2.753, "c": 26.843}, "sites": [["Rh", "2d", "1/3", "2/3", 0.1654], ["Rh", "2d", "1/3", "2/3", 0.4177], ["Ir", "1a", 0, 0, 0], ["Pt", "1b", 0, 0, 0.5], ["Pt", "2c", 0, 0, 0.2483], ["Pt", "2d", "1/3", "2/3", 0.665], ["Pt", "2d", "1/3", "2/3", 0.9169]], "relaxed_in": "r²SCAN", "starting_structure": "a calculated one from the Alexandria database"}, "values": {"sites": null}, "ground_state": {"method": "r²SCAN", "program": "dft", "energy_above_hull_meV_per_atom": 46, "magnetic_order": "none"}, "notes_on_the_results": {"notes": ["The gradients are for atoms at rest. Vzz is the tensor's principal value of largest size, in 10²¹ V/m², and η its asymmetry. C_Q is the size of eQVzz/h, for ¹⁹¹Ir, which has spin 3/2 and Q = +816 mb (Stone, IAEA, INDC(NDS)-0833, 2021). A site's number counts its element's sites in the structure's order. None is given as a value, since a gradient at Ir didn't settle.", "The gradient at Ir didn't settle, since its Vzz of about +1.34 changes by 0.43 on a coarser mesh of k-points.", "Vzz at other sites: Rh1 −1.91, Rh2 −1.39, Pt1 +6.78, Pt2 +2.62, Pt3 +2.94, Pt4 +6.11.", "At another element's site that isn't called unsure, a coarser mesh of k-points may change the gradient by up to a quarter, or by 0.04 × 10²¹ V/m² where it is small."]}, "run_times": {"this_property": ["r²SCAN single point with electric field gradients (12 atoms, 1,152 k-points, 800 eV cutoff): 66 s on 16 vCPUs (Intel Xeon).", "r²SCAN single point with electric field gradients (12 atoms, 648 k-points, 800 eV cutoff): 94 s on 4 vCPUs (AMD EPYC).", "Together these used 24 vCPU-minutes."]}}